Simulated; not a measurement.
{"formula": "C4H4O3N2", "space_group": "P-1", "property": "band gap", "method": {"name": "HSE06, without phonons or spin–orbit coupling, but for the values that name the coupling", "program": "dft", "known_error": ""}, "notes": ["HSE06's band edges were sought on its k-mesh, at points where the ground state's bands lie at or near their edges, and where its own levels pointed to a narrower gap. So a place that symmetry doesn't fix is usually taken from those bands, and is only rough.", "Coordinates of k are in the reciprocal axes of the conventional cell."], "structure": {"cell": {"a": 4.482, "b": 7.031, "c": 7.173, "alpha": 88.12, "beta": 83.51, "gamma": 86.02}, "sites": [["C", "2i", 0.0495, 0.0615, 0.2032], ["C", "2i", 0.072, 0.4031, 0.2054], ["C", "2i", 0.182, 0.2199, 0.1319], ["C", "2i", 0.3181, 0.7567, 0.5954], ["H", "2i", 0.1265, 0.9191, 0.1596], ["H", "2i", 0.2738, 0.4688, 0.6146], ["H", "2i", 0.2953, 0.0468, 0.6146], ["H", "2i", 0.4946, 0.3345, 0.9662], ["O", "2i", 0.1898, 0.5541, 0.159], ["O", "2i", 0.4149, 0.2095, -0.0033], ["O", "2i", 0.4538, 0.2545, 0.5222], ["N", "2i", 0.1793, 0.5983, 0.6644], ["N", "2i", 0.1939, 0.9244, 0.663]], "relaxed_in": "r²SCAN+rVV10", "starting_structure": "a measured one from the Crystallography Open Database"}, "values": {"band_gap_eV": 3.65, "gap_type": "indirect", "valence_top_at": "near k = (0.3, 0.41, −0.09)", "conduction_bottom_at": "zone-boundary point k = (0, 0.5, 0.5)", "least_direct_gap_eV": 3.76, "least_direct_gap_at": "near k = (0.19, 0.47, 0.45)", "band_gap_with_spin_orbit_eV": 3.65}, "ground_state": {"method": "r²SCAN+rVV10", "program": "dft", "energy_above_hull_meV_per_atom": 127, "band_gap_eV": 2.8, "magnetic_order": "none"}, "notes_on_the_results": {"notes": ["Spin–orbit coupling doesn't change the gap in r²SCAN on this structure, and so is taken not to change HSE06's.", "The remaining notes are on the crystal's structure and ground state.", "Its volume ends 5% smaller than in the measured structure from which it began. The calculation leaves out thermal and zero-point expansion.", "Another structure of this formula, a measured one (COD 4505326) in space group P2_1/c, made of separate C₄H₄O₃N₂ molecules whose atoms are bonded differently, lies 24 meV per atom below the crystal."]}, "run_times": {"this_property": ["HSE06 single point with band energies (26 atoms, 45 k-points, bands at 9 k-points): 20 s on 16 vCPUs (AMD EPYC).", "r²SCAN single point (26 atoms, 45 k-points): 8 s on 4 vCPUs (AMD EPYC).", "r²SCAN single point (26 atoms, 192 k-points): 10 s on 16 vCPUs (AMD EPYC).", "r²SCAN single point with band energies, 3 runs (26 atoms, 45 k-points): from 6 s (bands at 15 k-points) to 8 s (bands at 53 k-points) on 16 vCPUs (AMD EPYC), summing to 22 s.", "r²SCAN+SOC single point with band energies (26 atoms, 45 k-points, with a search for the band edges over many further k-points): 11 s on 16 vCPUs (AMD EPYC).", "Together these used 17 vCPU-minutes.", "Of these, the runs added for a study of the band edges with spin–orbit coupling (methods run: r²SCAN, r²SCAN+SOC) used 12 vCPU-minutes.", "A calculation may also rest on runs that weren't added for it."]}}